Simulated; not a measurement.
{"formula": "Na3OsH7", "space_group": "P4_2/mnm", "property": "electronic permittivity and Born charges", "method": {"name": "HSE06 perturbation theory, with the ions held, on the structure from r²SCAN", "program": "dft", "known_error": "In our tests of HSE06 on 19 crystals without moments, the electronic permittivity was typically 2% from the measured one, and at worst 35% too low."}, "notes": ["The indices and the reflectance, at normal incidence, hold well below the gap and above the vibrations, and the polarisability is by Clausius and Mossotti's relation. A single permittivity is a mean over directions, and the single index and the reflectance follow from the mean electronic permittivity. The principal indices are listed lowest first, and the birefringence is their spread.", "Tensors have x along a and y in the plane of a and b, and a Born tensor is that of the atom at its site's listed position, with a row for each direction of the field. An element's sites are numbered in the structure's order.", "The structure's stability wasn't tested in HSE06.", "The values leave out spin–orbit coupling.", "The remaining notes are on the crystal's structure and ground state.", "The gap in r²SCAN is typically 20 to 30% too narrow, by our tests.", "With spin–orbit coupling a gap in r²SCAN is usually too narrow, so it needn't be nearer the real one than the gap without."], "values": {"electronic_permittivity": 3.08, "refractive_index": 1.76, "principal_refractive_indices": [1.751, 1.751, 1.765], "birefringence": 0.014, "reflectance_below_the_gap": 0.075, "electronic_polarisability_Å3_per_formula_unit": 11.6, "electronic_permittivity_tensor": [[3.07, 0, 0], [0, 3.07, 0], [0, 0, 3.12]], "born_charges_e": [{"site": "Na1", "mean": 1.05, "tensor": [[1.11, -0.06, 0], [-0.06, 1.11, 0], [0, 0, 0.93]]}, {"site": "Na2", "mean": 1.06, "tensor": [[0.83, -0.01, 0], [-0.01, 1.2, 0], [0, 0, 1.14]]}, {"site": "Os", "mean": -1.69, "tensor": [[-1.63, 0.11, 0], [0.11, -1.63, 0], [0, 0, -1.81]]}, {"site": "H1", "mean": -0.12, "tensor": [[-0.3, 0.46, 0], [0.46, -0.3, 0], [0, 0, 0.22]]}, {"site": "H2", "mean": -0.35, "tensor": [[-0.65, -0.66, 0], [-0.64, -0.5, 0], [0, 0, 0.1]]}, {"site": "H3", "mean": -0.15, "tensor": [[0.14, -0.05, -0.2], [-0.05, 0.14, -0.2], [-0.24, -0.24, -0.72]]}, {"site": "H4", "mean": -0.18, "tensor": [[-0.17, -0.31, 0.31], [-0.31, -0.17, 0.31], [0.33, 0.33, -0.19]]}]}, "structure": {"cell": {"a": 9.504, "c": 5.251}, "sites": [["Na", "4f", 0.117, 0.117, 0], ["Na", "8i", 0.2003, 0.4669, 0], ["Os", "4g", 0.2014, 0.7986, 0], ["H", "4g", 0.3256, 0.6744, 0], ["H", "8i", 0.0684, 0.675, 0], ["H", "8j", 0.2586, 0.2586, 0.2029], ["H", "8j", 0.3972, 0.3972, 0.3033]], "relaxed_in": "r²SCAN", "starting_structure": "a calculated one from the Materials Project"}, "ground_state": {"method": "r²SCAN", "program": "dft", "energy_above_hull_meV_per_atom": 0, "magnetic_order": "none"}, "run_times": {"this_property": ["HSE06 single point (44 atoms, 8 k-points): 18 s on 16 vCPUs (Intel Xeon).", "HSE06 DFPT permittivity and Born charges with their ground state (44 atoms, 8 k-points): 4.8 min on 16 vCPUs (Intel Xeon).", "Together these used 82 vCPU-minutes."]}}